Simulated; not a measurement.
{"formula": "HfZrPt4Al2", "space_group": "P-6m2", "property": "optical response and colour of a metal", "method": {"name": "r²SCAN", "program": "dft", "known_error": "In our tests on 21 metals, its reflectance near 633 nm missed the measured one by 4 percentage points in the median, but by 19 to 28 in copper, TiN and AuAl₂, and in an earlier test by 38 in VN."}, "notes": ["The spectrum is that of independent particles, without local fields or spin–orbit coupling. The free electrons' damping isn't calculated, but taken as 0.1 eV. The transitions between bands are smeared by 0.1 eV, and their lifetimes, which would smooth peaks and dips, are left out.", "A reflectance is a flat surface's at normal incidence, and the colour is that of its mirror reflection in daylight. They and ε are means over polarisations. The film is free-standing and has that mean ε, and the sunlight is AM1.5G. The sphere is far smaller than the wavelength, and a value for a range is a mean over photon energy. The dip is the lowest clear local minimum from 390 to 750 nm, and its place is only rough.", "The lowest plasmon is taken as the first energy at which ε₁ rises through zero with an ε₂ under 2, or under 5 if that zero is sharp. The strongest peak of energy loss can lie far higher. Over 8 eV ε₁ often grazes zero, so the plasmon can be many eV wide, and another zero could have counted. Its energy hasn't been tested against measurement."], "values": {"unscreened_plasma_energy_of_free_electrons_eV": 4.2, "least_unscreened_plasma_energy_over_polarisations_eV": 2.76, "polarisation_of_plasmon_and_onset": "across c", "lowest_plasmon_eV": 14.29, "interband_onset_eV": null, "reflectance_percent": {"450 nm": 47, "550 nm": 35, "633 nm": 38, "650 nm": 40}, "permittivity_at_633_nm": {"ε1": 7.5, "ε2": 12}, "dip_in_reflectance": {"wavelength_nm": 560, "reflectance_percent": 35}, "interband_ε2": {"0.5 eV": 24, "0.75 eV": 15, "1 eV": 8.1, "1.25 eV": 12, "1.5 eV": 16, "2 eV": 11, "3 eV": 18, "5 eV": 9.2}, "colour_CIELAB": {"L*": 67, "a*": 6, "b*": -11, "C*": 12}, "sunlight_absorbed_by_an_opaque_piece_percent": 53, "daylight_through_a_10_nm_film_percent": 37, "width_of_hyperbolic_range_eV": 0.18, "absorption_of_a_small_sphere_in_water_um2_per_um3": {"400 to 700 nm": 10, "700 to 1350 nm": 7.1}, "mean_interband_ε2_from_800_to_2500_nm": 14}, "structure": {"cell": {"a": 4.264, "c": 8.659}, "sites": [["Hf", "1a", 0, 0, 0], ["Zr", "1d", "1/3", "2/3", 0.5], ["Pt", "2g", 0, 0, 0.3361], ["Pt", "2h", "1/3", "2/3", 0.1616], ["Al", "2i", "2/3", "1/3", 0.2494]], "relaxed_in": "r²SCAN", "starting_structure": "a calculated one from the Open Quantum Materials Database"}, "ground_state": {"method": "r²SCAN", "program": "dft", "energy_above_hull_meV_per_atom": 0, "magnetic_order": "none"}, "notes_on_the_results": {"notes": ["The free electrons' plasma energy is 4.20 eV (4.8 across c and 2.8 along c). The plasmon is given for light polarised across c, where the crystal conducts best. That polarisation's ε₁ first rises through zero at 1.18 eV, but with an ε₂ of 12 that is too damped to count as a plasmon. The lowest zero that is sharp, or has little loss, is the plasmon at 14.29 eV.", "Up to 8 eV, the mean ε₂ of the transitions between bands has local peaks of 17 at 1.4 eV and 18 at 2.9 eV. For light polarised across c, the ε₂ of the transitions between bands is already over 1 at 0.3 eV, the lowest energy that is looked at, so no onset is given. A clear window, in which it stays under 1 just above the plasmon, is looked for only where the plasmon lies under 5 eV.", "At 633 nm, by axis, ε is 2.6 + 8.0i across c and 18 + 19i along c. Depending on the polarisation, it reflects 34% across c and 48% along c, a contrast of 15 points by the unrounded values.", "Between 0.5 and 5 eV, a small sphere of it in water absorbs with its most prominent peak at 1.87 eV, where its cross-section for each volume is 13 μm² per μm³ and ε is 1.1 + 8.9i for the polarisation that absorbs most. By 5 eV that cross-section has risen further, to 45. The sphere's plasmon needs ε₁ near −3.5 and a small ε₂.", "From 0.80 eV to 0.98 eV the crystal is hyperbolic: ε₁ is negative for one polarisation and positive for another, and in both larger in size than ε₂. The loss matters least at 0.82 eV, where ε is −26 + 21i across c and 6.3 + 5.0i along c. Its lower end is set by the positive ε₁, and just beyond it ε is 4.9 + 5.1i along c. Its upper end is set by the negative ε₁, and just beyond it ε is −13 + 13i across c."]}, "run_times": {"this_property": ["r²SCAN single point with independent-particle optics (8 atoms, 500 k-points, 130 bands, k·p interpolation between the k-points): 1.8 min on 4 vCPUs (AMD EPYC)."]}}